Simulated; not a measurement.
{"formula": "Cs2GeF6", "space_group": "Fm-3m", "property": "phonon spectrum", "method": {"name": "harmonic phonons by finite displacements in r²SCAN", "program": "The DFT code for the forces and phonopy 4.13 for the interpolation, with our own scripts for the force constants and sums", "known_error": "In our tests of r²SCAN on insulators without moments, the highest optical frequency at Γ, without any longitudinal shift, was typically 1.3% from the measured one (91 crystals) and the entropy at 298 K 1.2% (62), with nine in ten within about 6 and 4%, but one soft polar mode was 30% too low."}, "notes": ["The force constants are from frozen waves at 8 distinct wavevectors, on a superlattice that is at least 25 Å across.", "The LO–TO splitting is from Born charges and ε∞ found by perturbation theory with r²SCAN.", "The optical frequencies at Γ are without the shift of the longitudinal modes.", "The sums over the modes are given whether or not the crystal survives to each temperature, and leave out anharmonicity and thermal expansion.", "An instability between the calculated wavevectors could be missed, as could a weak one to a uniform strain.", "The Debye temperature is that of a Debye spectrum with the same mean frequency, and can lie far from the usual one, which rests on the sound waves.", "The dispersion's lines are in the reciprocal axes of the conventional cell, and run from Γ up to the wave that doubles the primitive cell. At ζ = 0 the longitudinal modes have their shift for that direction.", "The remaining notes are on the crystal's structure and ground state.", "The gap of a halide in r²SCAN is typically 25 to 35% too narrow, by our tests."], "values": {"has_imaginary_modes": false, "highest_frequency_cm-1": 618, "optical_frequencies_at_gamma_cm-1": [64, 64, 64, 80, 80, 80, 85, 85, 85, 213, 213, 213, 317, 317, 317, 335, 335, 335, 468, 468, 587, 587, 587, 598], "highest_longitudinal_frequency_at_gamma_cm-1": 618, "frequencies_at_zone_boundary_cm-1": {"L": [30, 30, 58, 58, 63, 75, 81, 84, 84, 84, 87, 87, 213, 216, 216, 317, 317, 328, 336, 336, 358, 472, 472, 583, 583, 598, 614], "X": [46, 46, 49, 49, 51, 82, 84, 84, 84, 86, 88, 88, 215, 215, 216, 316, 316, 329, 337, 337, 363, 467, 487, 587, 587, 598, 601]}, "dispersion_cm-1": {"(ζ, 0, 0)": {"ζ = 0": [0, 0, 0, 64, 64, 64, 80, 80, 80, 85, 85, 116, 213, 213, 213, 317, 317, 317, 335, 335, 364, 468, 468, 587, 587, 598, 618], "ζ = 1/2": [24, 24, 46, 58, 62, 62, 82, 82, 82, 86, 86, 108, 214, 214, 215, 317, 317, 323, 336, 336, 364, 467, 476, 587, 587, 598, 611], "ζ = 1": [46, 46, 49, 49, 51, 82, 84, 84, 84, 86, 88, 88, 215, 215, 216, 316, 316, 329, 337, 337, 363, 467, 487, 587, 587, 598, 601]}, "(ζ, ζ, 0)": {"ζ = 0": [0, 0, 0, 64, 64, 64, 80, 80, 80, 85, 85, 116, 213, 213, 213, 317, 317, 317, 335, 335, 364, 468, 468, 587, 587, 598, 618], "ζ = 1/2": [31, 38, 56, 58, 58, 67, 81, 82, 83, 87, 88, 96, 214, 215, 216, 317, 319, 321, 336, 344, 357, 472, 473, 583, 590, 598, 608], "ζ = 1": [46, 46, 49, 49, 51, 82, 84, 84, 84, 86, 88, 88, 215, 215, 216, 316, 316, 329, 337, 337, 363, 467, 487, 587, 587, 598, 601]}, "(ζ, ζ, ζ)": {"ζ = 0": [0, 0, 0, 64, 64, 64, 80, 80, 80, 85, 85, 116, 213, 213, 213, 317, 317, 317, 335, 335, 364, 468, 468, 587, 587, 598, 618], "ζ = 1/4": [20, 20, 41, 62, 62, 64, 81, 82, 82, 86, 86, 107, 213, 214, 214, 317, 317, 322, 335, 335, 362, 470, 470, 585, 585, 598, 616], "ζ = 1/2": [30, 30, 58, 58, 63, 75, 81, 84, 84, 84, 87, 87, 213, 216, 216, 317, 317, 328, 336, 336, 358, 472, 472, 583, 583, 598, 614]}}, "density_of_states": {"bin_width_cm-1": 40, "percent_of_modes": [5, 17, 22, 0, 0, 11, 0, 8, 13, 1, 0, 7, 1, 0, 12, 3]}, "mean_frequency_cm-1": 251, "mean_frequency_by_element_cm-1": {"Cs": 61, "Ge": 306, "F": 306}, "debye_temperature_of_the_mean_frequency_K": 482, "widest_gap_cm-1": 103, "branch_groups": [{"branches": 12, "range_cm-1": [0, 116], "kinetic_energy_percent": {"Cs": 50, "F": 40, "Ge": 10}}, {"branches": 3, "range_cm-1": [213, 216], "kinetic_energy_percent": {"F": 100}}, {"branches": 6, "range_cm-1": [316, 364], "kinetic_energy_percent": {"F": 86, "Ge": 14}}, {"branches": 2, "range_cm-1": [467, 487], "kinetic_energy_percent": {"F": 100}}, {"branches": 4, "range_cm-1": [583, 618], "kinetic_energy_percent": {"F": 77, "Ge": 23}}], "zero_point_energy_meV_per_atom": 46.7, "vibrational_free_energy_meV_per_atom": {"50 K": 46, "100 K": 41, "200 K": 21, "298 K": -8, "600 K": -135, "1000 K": -361}, "vibrational_entropy_J_per_K_mol_atoms": {"50 K": 6.0, "100 K": 13.2, "200 K": 24.0, "298 K": 31.9, "600 K": 47.8, "1000 K": 60.2}, "isochoric_heat_capacity_J_per_K_mol_atoms": {"50 K": 8.3, "100 K": 12.7, "200 K": 18.4, "298 K": 21.2, "600 K": 23.8, "1000 K": 24.5}, "isochoric_specific_heat_at_298_K_J_per_g_K": 0.421, "mean_on_site_force_constant_N_per_m": {"Cs": 33, "Ge": 609, "F": 141}, "rms_displacement_along_one_axis_at_298_K_Å": {"Cs": 0.161, "Ge": 0.143, "F": 0.176}, "rms_displacement_along_one_axis_at_0_K_Å": {"Cs": 0.049, "Ge": 0.045, "F": 0.073}}, "structure": {"cell": {"a": 8.977}, "sites": [["Cs", "8c", 0.25, 0.25, 0.25], ["Ge", "4a", 0, 0, 0], ["F", "24e", 0.2013, 0, 0]], "relaxed_in": "r²SCAN", "starting_structure": "a measured one from the Crystallography Open Database"}, "measured": ["The measured highest Raman-active phonon that isn't an LO mode is 614 cm⁻¹, by Raman scattering, on a powder (Butucelba, thesis, 1971).", "A measured frequency includes anharmonicity, which a harmonic one leaves out, and a mode that the measurement doesn't see can lie higher."], "ground_state": {"method": "r²SCAN", "program": "dft", "energy_above_hull_meV_per_atom": 0, "magnetic_order": "none"}, "notes_on_the_results": {"notes": ["The zone's boundary is listed only where a wave doubles the cell. The softest mode there has 56% of its kinetic energy on Cs, 26% on F and 18% on Ge, and moves the atoms mostly across the wavevector."]}, "run_times": {"this_property": ["r²SCAN single point, 12 runs: from 9 s (9 atoms, 4×4×4 k-mesh) to 50 s (18 atoms, 32 k-points) on 4 vCPUs (AMD EPYC), summing to 5.7 min.", "r²SCAN single point, 24 runs (36 atoms, 16 k-points): 14 to 21 s each on 16 vCPUs (AMD EPYC), summing to 6.9 min.", "r²SCAN DFPT permittivity and Born charges with their ground state (9 atoms, 4×4×4 k-mesh, further k-points of its own for the field's response): 15 s on 4 vCPUs (AMD EPYC).", "phonopy, phonon spectrum and thermal properties from given force constants (9 atoms): 2 s on 4 vCPUs (Intel Xeon).", "phonopy, phonon density of states from given force constants (9 atoms): 3 s on 4 vCPUs (Intel Xeon).", "phonopy, phonon dispersion from given force constants (9 atoms): 2 s on 4 vCPUs (Intel Xeon).", "Together these used 2.2 vCPU-hours."]}}